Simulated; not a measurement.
{"formula": "Na2AgICl6", "space_group": "P1", "property": "relaxed structure and formation energy", "method": {"name": "r²SCAN+rVV10", "program": "dft"}, "notes": ["The values with spin–orbit coupling rest on a further run, with no atom moved. All the others leave it out.", "The hull is built from a list of measured and predicted phases of these elements, in the same method. Most of those were relaxed by a learned potential and then loosely by DFT, which in a few left the potential's cell as it was.", "In our tests the cohesive energies of 22 transition metals missed by 0.4 eV per atom on average, and a compound carries its elements' errors in proportion.", "A label such as Na1 counts that element's sites, in the structure's order.", "The formation energy is relative to bcc Na, fcc Ag, solid I₂ and Cl₂ molecules.", "Our list of phases has no other structure of this formula, so none was compared.", "r²SCAN+rVV10 puts Cu's and Ag's filled d levels too high, so such a compound's gap is typically 1 to 2 eV too narrow, and can close."], "caution": "Some of these results are doubtful; see the notes after them.", "structure": {"cell": {"a": 6.89, "b": 6.647, "c": 7.404, "alpha": 84.75, "beta": 66.13, "gamma": 62.72}, "sites": [["Na", "1a", 0, 0, 0], ["Na", "1a", 0.0927, 0.4712, 0.4707], ["Ag", "1a", 0.4536, 0.7733, 0.42], ["I", "1a", 0.4459, 0.272, 0.9182], ["Cl", "1a", 0.0646, 0.8063, 0.6605], ["Cl", "1a", 0.2213, 0.0992, 0.2009], ["Cl", "1a", 0.3333, 0.127, 0.6869], ["Cl", "1a", 0.5497, 0.4091, 0.1684], ["Cl", "1a", 0.6641, 0.437, 0.6484], ["Cl", "1a", 0.8607, 0.7277, 0.2423]], "relaxed_in": "r²SCAN+rVV10", "before_relaxation": {"source": "a calculated one from the Alexandria database", "space_group": "P1", "cell": {"a": 7.01, "b": 7.177, "c": 7.631, "alpha": 87.74, "beta": 63.26, "gamma": 67.14}, "sites": [["Na", "1a", 0, 0, 0], ["Na", "1a", 0.0804, 0.5087, 0.4728], ["Ag", "1a", 0.4675, 0.8012, 0.4333], ["I", "1a", 0.439, 0.2937, 0.9126], ["Cl", "1a", 0.0676, 0.8391, 0.6446], ["Cl", "1a", 0.2336, 0.1113, 0.1819], ["Cl", "1a", 0.2846, 0.2003, 0.6998], ["Cl", "1a", 0.5755, 0.3781, 0.1462], ["Cl", "1a", 0.6295, 0.4875, 0.6608], ["Cl", "1a", 0.8768, 0.738, 0.2461]]}}, "values": {"formation_energy_eV_per_atom": -1.069, "energy_above_hull_meV_per_atom": 70, "cohesive_energy_eV_per_atom": 2.55, "band_gap_eV": 1.12, "gap_is_direct": false, "least_direct_gap_eV": 1.13, "density_g_per_cm3": 2.99, "volume_Å3_per_atom": 27.37, "magnetic_order": "none", "formation_energy_with_spin_orbit_eV_per_atom": -1.071, "band_gap_with_spin_orbit_eV": 1.05, "least_direct_gap_with_spin_orbit_eV": 1.06, "dimensions_of_bonding": 3, "is_polar": true, "nearest_neighbours_Å": {"Ag–Cl": 2.45, "I–Cl": 2.48, "Na–Cl": 2.63}, "neighbours": {"Na1": "5 Cl at 2.65 to 2.91 Å [distorted NaCl₅ square pyramid]", "Na2": "6 Cl at 2.63 to 2.92 Å [NaCl₆ octahedron, uneven bonds, angles 78 to 111°]", "Ag": "6 Cl (2 at 2.45 to 2.46 and 4 at 2.80 to 2.88 Å, the nearest two 168° apart) [AgCl₆ octahedron, uneven bonds, angles 82 to 100°]", "I": "4 Cl at 2.48 to 2.60 Å [ICl₄ square]", "Cl1 and Cl6": "1 Ag at 2.45 to 2.46 Å and 2 Na at 2.63 to 2.74 Å", "Cl2, Cl3 and Cl4": "1 I at 2.55 to 2.60 Å, 2 Na at 2.81 to 2.92 Å and 1 Ag at 2.80 to 2.86 Å", "Cl5": "1 I at 2.48 Å, 1 Na at 2.81 Å and 1 Ag at 2.88 Å"}, "shortest_distances_of_other_pairs_Å": {"Na–Ag": 3.75}, "lowest_mixture_of_other_formulas": [{"formula": "NaCl", "space_group": "Fm-3m", "share_of_atoms": 0.4, "formation_energy_eV_per_atom": -2.147, "structure_is_from": "the Materials Project"}, {"formula": "ICl3", "space_group": "P-1", "share_of_atoms": 0.333, "formation_energy_eV_per_atom": -0.355, "structure_is_from": "the Materials Project"}, {"formula": "Ag3Cl4", "space_group": "P-1", "share_of_atoms": 0.233, "formation_energy_eV_per_atom": -0.66, "structure_is_by_analogy": true}, {"formula": "ICl", "space_group": "P2_1/c", "share_of_atoms": 0.033, "formation_energy_eV_per_atom": -0.251, "structure_is_from": "the Materials Project"}], "energy_above_that_mixture_meV_per_atom": 70}, "notes_on_the_results": {"notes": ["DFT reaches this structure both by itself and after a learned potential has taken the relaxation's first steps. No distortion of lower symmetry was looked for, except any that an order of spins or orbitals brings, so the crystal may be unstable against one.", "The crystal's relaxation moved far from the starting structure.", "Through its 5 Cl, Na1 shares edges with 1 Ag and 1 I, and corners with 5 Na (Na–Cl–Na 111 to 150°), 3 Ag and 1 I. Through its 6 Cl, Na2 shares edges with 3 Ag and 1 I, and corners with 5 Na (Na–Cl–Na 111 to 150°) and 2 I. Through its 6 Cl, Ag shares edges with 4 Na, and corners with 3 Na and 4 I. Through its 4 Cl, I shares edges with 2 Na, and corners with 3 Na and 4 Ag.", "No moments survive from a start with parallel spins.", "The band gap is indirect, from a point near k = (−0.28, 0.05, 0.01) to Γ. The least direct gap lies at a point near k = (0.26, −0.04, 0). Here k is in the reciprocal axes of the conventional cell."], "on_the_method": {"known_error": "On compounds with a large volume per atom in our tests, it missed measured formation enthalpies by 0.06 eV per atom and volumes by 1.7% on average. Its competing phases and elements may have used any of our builds. Put on one zero, their energies agreed within 0.13 meV per atom in nine of ten, but about one magnetic run in fifty ended in another state."}}, "run_times": {"relaxation_and_ground_state": ["The learned potential PET-MAD, first guess at the structure, which DFT may not use (10 atoms): 16 s on 4 vCPUs (Intel Xeon).", "r²SCAN+rVV10 single point, 3 runs (10 atoms): from 8 s (36 k-points, spin-polarised) to 17 s (180 k-points) on 16 vCPUs (Intel Xeon), summing to 36 s.", "r²SCAN+rVV10 single point (10 atoms, 3×3×3 k-mesh): 11 s on 4 vCPUs (Intel Xeon).", "r²SCAN+rVV10 relaxation, 4 runs (10 atoms): from 6 s (3×3×3 k-mesh, 2 steps) to 24 s (48 k-points, 10 steps) on 16 vCPUs (Intel Xeon), summing to 56 s.", "r²SCAN+rVV10 single point with band energies, 3 runs (10 atoms, 48 k-points): from 10 s (bands at 155 k-points) to 14 s (bands at 60 k-points) on 16 vCPUs (Intel Xeon), summing to 35 s.", "r²SCAN+rVV10+SOC single point with band energies (10 atoms, 3×3×3 k-mesh, bands at 15 k-points): 14 s on 16 vCPUs (Intel Xeon).", "Together these used 39 vCPU-minutes."]}}